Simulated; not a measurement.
{"formula": "SrCaSn2Cl8", "space_group": "P-1", "property": "Mössbauer parameters", "of": {"nucleus": "119Sn"}, "method": {"name": "r²SCAN+rVV10", "program": "dft", "known_error": "In our tests its isomer shifts missed 27 measured ones by 0.12 mm/s on average, and its splittings were typically a quarter off, and too large for tin(II)."}, "notes": ["The parameters are for atoms at rest. Velocities are for the γ ray of 23.87 keV. The splitting has the sign of eQVzz, for the excited level's tabulated quadrupole moment Q of −132 mb (Stone, IAEA, INDC(NDS)-0833, 2021).", "The isomer shift is against CaSnO₃ or SnO₂, from the density at the nucleus by a straight line that is fitted to the measured shifts of 27 sites. How well it ranks similar crystals hasn't been tested.", "Spin–orbit coupling is left out, which can move the gradients at and beside Sn. In our tests it moved some heavy elements' by next to nothing, and Bi's in Bi₂Se₃ by over half.", "The remaining notes are on the crystal's structure and ground state.", "The gap of a halide in r²SCAN+rVV10 is typically 25 to 35% too narrow, by our tests."], "structure": {"cell": {"a": 5.989, "b": 6.671, "c": 8.835, "alpha": 90.57, "beta": 90.53, "gamma": 90.25}, "sites": [["Sr", "1a", 0, 0, 0], ["Ca", "1b", 0, 0, 0.5], ["Sn", "2i", 0.5249, 0.5041, 0.2558], ["Cl", "2i", 0.2072, 0.19, 0.2641], ["Cl", "2i", 0.2703, 0.1128, 0.7412], ["Cl", "2i", 0.2549, 0.6654, 0.4541], ["Cl", "2i", 0.2614, 0.6464, 0.0442]], "relaxed_in": "r²SCAN+rVV10", "starting_structure": "a calculated one from the Alexandria database"}, "values": {"sites": {"Sn": {"isomer_shift_mm_per_s": 4.1, "quadrupole_splitting_mm_per_s": 0.64, "Vzz_1e21_V_per_m2": -7.57, "asymmetry": 0.33, "Vzz_axis": "at 44° to its shortest bond (to Cl)"}}}, "ground_state": {"method": "r²SCAN+rVV10", "program": "dft", "energy_above_hull_meV_per_atom": 58, "magnetic_order": "none"}, "notes_on_the_results": {"notes": ["By Löwdin's projections, Sn's valence shell holds 1.91 s and 1.33 p electrons, of which the p orbital along the axis of Vzz holds 0.49 electrons, and the two across it 0.42 each on average. These counts move charge from anions to cations, so they compare only between sites with like neighbours, and to about 0.03 electron. In our tests an imbalance of under 0.2 electron followed the gradient poorly. In a few test crystals an s electron was worth about +3.6 mm/s of shift, and a p electron −0.4."]}, "run_times": {"this_property": ["r²SCAN+rVV10 single point with electric field gradients (12 atoms, 120 k-points): 13 s on 16 vCPUs (Intel Xeon).", "r²SCAN+rVV10 single point (12 atoms, 120 k-points): 18 s on 16 vCPUs (Intel Xeon).", "Together these used 8.3 vCPU-minutes."]}}